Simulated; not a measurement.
{"formula": "Bi2Te3", "space_group": "R-3m", "property": "sound speeds, the Debye temperature, and rough estimates of the thermal conductivity", "method": {"name": "Christoffel's equation for sound, starting from the crystal as relaxed in PBE+D3", "program": "dft", "run_in": "PBE+D3", "by_quantity": ["Debye temperature, longitudinal speed of sound, transverse speed of sound: PBE+D3, from the elastic constants"], "in_general": "The elastic constants, from strained cells in the ground state's own method, give the speeds and the Debye temperature. Cahill's model gives the conductivity of a glass, and Slack's formula a rough one for the crystal, with no scattering calculated and the anharmonicity guessed from Poisson's ratio. In our test on 51 measured crystals, with r²SCAN's elastic constants, Slack's was typically off by a factor of 2.6, either way. The ground state's own program gives the stresses. Our own scripts fit the elastic constants to them, and apply the published formulas."}, "values": {"longitudinal_sound_speed_of_a_polycrystal_in_km/s": 2.92, "shear_sound_speed_of_a_polycrystal_in_km/s": 1.71, "Debye_mean_of_the_sound_speeds_in_km/s": 1.8, "highest_sound_speed_in_any_direction_in_km/s": 3.6, "lowest_sound_speed_in_any_direction_in_km/s": 1.28, "acoustic_impedance_of_a_polycrystal_in_MRayl": 23.0, "Debye_temperature_from_the_elastic_constants_in_K": 166, "least_lattice_thermal_conductivity_at_300_K_by_Cahill's_model_in_W/(m_K)": 0.33, "lattice_thermal_conductivity_at_300_K_by_Slack's_formula_in_W/(m_K)": 4.1}, "structure": {"cell": {"a": 4.383, "c": 30.388}, "sites": [["Bi", "6c", 0, 0, 0.4], ["Te", "3a", 0, 0, 0], ["Te", "6c", 0, 0, 0.2097]], "relaxed_in": "PBE+D3", "starting_structure": "a measured one from the Crystallography Open Database"}, "notes_on_the_results": {"notes": ["Sound, from the elastic constants by the DFT code's PBE+D3: in a polycrystal 2.92 km/s lengthwise and 1.71 in shear, from a bulk modulus of 36.5 GPa, a shear modulus of 23.0 GPa and a density of 7.89 g/cm³. Its acoustic impedance is 23.0 MRayl.", "The three waves' speeds in km/s are 3.06, 2.48 and 1.28 along a; 2.43, 2.06 and 2.06 along c. Over all directions they range from 1.28 to 3.60.", "Debye temperature: 166 K, from a mean speed of 1.80 km/s, which is over the single crystal's directions and weights the slowest waves most.", "Cahill's model gives 0.33 W/(m K) at 300 K for the conductivity that its lattice would have as a glass, which is roughly the least that it could have.", "Slack's formula gives 4.1 W/(m K) at 300 K, for 5 atoms in the primitive cell and a Grüneisen parameter of 1.45, which is only guessed from Poisson's ratio, 0.24. No scattering of phonons was calculated."]}, "run_times": {"this_calculation": ["PBE+D3 relaxation in a fixed cell for the elastic constants, 5 runs (5 atoms, 16×16×16 k-mesh): from 29 s (3 steps) to 2.1 min (4 steps) on 16 vCPUs (Intel Xeon), summing to 6.8 min.", "PBE+D3 single point for the elastic constants (5 atoms, 16×16×16 k-mesh): 8 s on 16 vCPUs (Intel Xeon).", "Together these used 1.9 vCPU-hours."]}}